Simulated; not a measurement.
{"formula": "Ca2PtZn3", "space_group": "P6_3/mmc", "property": "relaxed structure and formation energy", "method": {"name": "r²SCAN", "program": "dft", "known_error": "On alloys and other crystals with few anions or none in our tests, it missed measured formation enthalpies by 0.05 eV per atom and volumes by 1.5% on average. Its competing phases and elements may have used any of our builds. Put on one zero, their energies agreed within 0.13 meV per atom in nine of ten, but about one magnetic run in fifty ended in another state."}, "notes": ["A learned potential took the relaxation's first steps, and DFT finished it. No distortion of lower symmetry was looked for, except any that an order of spins or orbitals brings, so the crystal may be unstable against one.", "The values with spin–orbit coupling rest on a further run, with no atom moved. All the others leave it out.", "The hull is built from a list of measured and predicted phases of these elements, in the same method. Most of those were relaxed by a learned potential and then loosely by DFT, which in a few left the potential's cell as it was.", "In our tests the cohesive energies of 22 transition metals missed by 0.4 eV per atom on average, and a compound carries its elements' errors in proportion.", "The states at the Fermi level are averaged over about 0.1 eV.", "The formation energy is relative to fcc Ca, fcc Pt and hcp Zn.", "Our list of phases has no other structure of this formula, so none was compared."], "structure": {"cell": {"a": 5.401, "c": 8.95}, "sites": [["Ca", "4f", "1/3", "2/3", 0.0544], ["Pt", "2a", 0, 0, 0], ["Zn", "6h", 0.8364, 0.6728, 0.25]], "relaxed_in": "r²SCAN", "before_relaxation": {"source": "a guess, made by putting other elements into another crystal's structure, and relaxing or resizing it with learned potentials", "space_group": "P6_3/mmc", "cell": {"a": 5.404, "c": 8.977}, "sites": [["Ca", "4f", "1/3", "2/3", 0.0518], ["Pt", "2a", 0, 0, 0], ["Zn", "6h", 0.8365, 0.673, 0.25]]}}, "values": {"formation_energy_eV_per_atom": -0.593, "energy_above_hull_meV_per_atom": 0, "cohesive_energy_eV_per_atom": 2.97, "band_gap_eV": 0.0, "states_at_fermi_level_per_eV_per_atom": 0.48, "unenhanced_sommerfeld_coefficient_mJ_per_K2_per_mol_of_atoms": 1.14, "density_g_per_cm3": 6.92, "volume_Å3_per_atom": 18.84, "magnetic_order": "none", "formation_energy_with_spin_orbit_eV_per_atom": -0.586, "band_gap_with_spin_orbit_eV": 0.0, "states_at_fermi_level_with_spin_orbit_per_eV_per_atom": 0.48, "dimensions_of_bonding": 3, "is_polar": false, "nearest_neighbours_Å": {"Zn–Zn": 2.65, "Pt–Zn": 2.71, "Ca–Zn": 3.15}, "neighbours": {"Ca": "9 Zn (3 at 3.15 and 6 at 3.22 Å), 3 Pt at 3.16 Å and 4 Ca (3 at 3.27 and 1 at 3.50 Å)", "Pt": "6 Zn at 2.71 Å and 6 Ca at 3.16 Å [icosahedron]", "Zn": "4 Zn (2 at 2.65 and 2 at 2.75 Å), 2 Pt at 2.71 Å and 6 Ca (2 at 3.15 and 4 at 3.22 Å) [icosahedron]"}, "lowest_mixture_of_other_formulas": [{"formula": "CaZn2", "space_group": "Imma", "share_of_atoms": 0.5, "formation_energy_eV_per_atom": -0.318, "structure_is_from": "the Materials Project"}, {"formula": "CaPtZn", "space_group": "Pnma", "share_of_atoms": 0.5, "formation_energy_eV_per_atom": -0.862, "structure_is_by_analogy": true}], "energy_above_that_mixture_meV_per_atom": -3}, "notes_on_the_results": {"notes": ["The relaxed crystal is itself among the listed phases, one built by analogy with a form of Ca₂PtAl₃.", "No lower state came from starting with parallel or opposed spins."]}, "run_times": {"relaxation_and_ground_state": ["The learned potential PET-MAD, first guess at the structure, which DFT may not use (12 atoms): 16 s on 4 vCPUs (AMD EPYC).", "r²SCAN single point, 10 runs (12 atoms): from 9 s (196 k-points, light settings) to 33 s (196 k-points, spin-polarised, light settings) on 4 vCPUs (AMD EPYC), summing to 3.1 min.", "r²SCAN single point, 2 runs (24 atoms, 96 k-points, spin-polarised, light settings): 23 to 27 s each on 16 vCPUs (AMD EPYC).", "r²SCAN relaxation, 2 runs (12 atoms): 9 s (196 k-points, 5 steps) and 10 s (486 k-points, 4 steps) on 16 vCPUs (AMD EPYC).", "r²SCAN single point with band energies (12 atoms, 320 k-points, bands at 95 k-points): 11 s on 16 vCPUs (AMD EPYC).", "r²SCAN single point with density of states (12 atoms, 108 k-points, 864-point k-mesh for the density of states): 28 s on 4 vCPUs (AMD EPYC).", "r²SCAN+SOC single point with density of states (12 atoms, 108 k-points, 864-point k-mesh for the density of states): 32 s on 16 vCPUs (AMD EPYC).", "Together these used 45 vCPU-minutes."]}}